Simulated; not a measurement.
{"formula": "FeGa4Al", "space_group": "I4/mcm", "property": "magnetic ordering temperature, exchange couplings and magnons", "method": {"name": "r²SCAN linear response, with a classical Monte Carlo", "program": "The DFT code and UppASD 6.0.2"}, "notes": ["The spins are turned slightly, with all the electrons free to relax, and the energy is mapped on E = −Σ J e·e over pairs of unit vectors, so a positive J favours parallel spins.", "The Curie–Weiss temperature is much rougher than an ordering temperature, and can have the wrong sign where couplings compete.", "A coupling's neighbours are the number of such pairs that an atom of its first site has, on average.", "The remaining notes are on the crystal's structure and ground state.", "r²SCAN puts the magnetic metals Cr, Fe and Co too low in energy beside many of their compounds, so one that has been made can seem unstable, most of all where that element is among its competing phases.", "r²SCAN can give a metal moments that are too large, or that the real one lacks, and can choose the wrong order."], "caution": "Some of these results are doubtful; see the notes after them.", "structure": {"cell": {"a": 6.287, "c": 9.59}, "sites": [["Fe", "4a", 0, 0, 0.25], ["Ga", "16l", 0.1541, 0.6541, 0.1446], ["Al", "4c", 0, 0, 0]], "relaxed_in": "r²SCAN", "starting_structure": "a calculated one from the Alexandria database"}, "values": {"curie_temperature_K": 445, "mean_field_temperature_K": 501, "curie_weiss_temperature_K": 501, "model_keeps_the_order": true, "magnon_bandwidth_meV": 271, "mean_spins_with_what_they_induce_μB": {"Fe": 1.68}, "chief_couplings": [{"pair": "Fe–Fe", "distance_Å": 4.45, "neighbours": 4, "J_meV": 15.1}, {"pair": "Fe–Fe", "distance_Å": 4.79, "neighbours": 2, "J_meV": 11.3}, {"pair": "Fe–Fe", "distance_Å": 6.29, "neighbours": 4, "J_meV": -2.4}, {"pair": "Fe–Fe", "distance_Å": 6.54, "neighbours": 8, "J_meV": -1.2}, {"pair": "Fe–Fe", "distance_Å": 7.91, "neighbours": 8, "J_meV": 2.5}, {"pair": "Fe–Fe", "distance_Å": 8.89, "neighbours": 4, "J_meV": 4.2}, {"pair": "Fe–Fe", "distance_Å": 11.47, "neighbours": 8, "J_meV": 1.3}]}, "ground_state": {"method": "r²SCAN", "program": "dft", "energy_above_hull_meV_per_atom": 49, "magnetic_order": "ferromagnetic"}, "notes_on_the_results": {"notes": ["In this calculation it is a metal.", "All of one atom's couplings add up to: Fe +129 meV. The model fades them out between 12 and 24 Å, and each sum is of the faded ones, though the chief couplings are given whole.", "In the model this order is stable against every small turn, so no spiral, canting or other order lies lower.", "The magnons are from linear spin-wave theory without anisotropy, and the stiffness D of ħω = Dq² is 1620 meV Å², the geometric mean of three principal values that run from 1400 to 1700. That is an exchange stiffness A of 11 pJ/m. But the long waves depend too much on distant couplings for that to be given as a value. The higher magnons would be broadened by the electrons' spin flips.", "The response is on a k-mesh of 512 points, with a smearing of 0.1 eV.", "A metal's distant couplings converge slowly. In our test on 142 metals of up to 16 atoms, by the force theorem, a k-mesh 1.5 times as fine, with the couplings faded out by 36 Å, changed the mean-field temperature by a median 1%. It changed those stiffnesses and magnon speeds that we would give as values by a median 3%, and one in ten by over 14%, and it reversed the order's stability against small turns in 9 of the metals."]}, "run_times": {"this_property": ["r²SCAN single point (12 atoms, 75 k-points, spin-polarised, light settings): 8 s on 4 vCPUs (AMD EPYC).", "r²SCAN single point with exchange couplings (12 atoms, 8×8×8 k-mesh, spin-polarised): 6.4 min on 8 vCPUs (Intel Xeon).", "UppASD, classical Heisenberg Monte Carlo temperature scan with the model's ground state and spin waves (2 spins and 610 couplings per cell, supercells of some thousands of spins): 4.9 min on 2 vCPUs (AMD EPYC).", "Together these used 61 vCPU-minutes."]}}